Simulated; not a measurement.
{"what": "One Ar atom of 25 eV hits fluorinated monoclinic HfO₂(-111), with 18.3 F per nm², after 2.3 exchanges per nm² of O for 2 F, along the normal, as an ion from a plasma would", "aimed_at": "a point 0.1 Å from the highest Hf atom", "series": "Other records change one of the energy, the projectile, the angle, the aim and the surface.", "method": "Born–Oppenheimer dynamics on r²SCAN forces from plane-wave PAW DFT in VASP, at a cutoff of 400 eV, with the PAW files F_GW_new, Hf_sv_GW, O_GW_new and Ar_GW, the Γ point, Gaussian smearing of 0.08 eV and no dipole correction. Our script moved the atoms by velocity Verlet, with a varying time step. The slab was relaxed in r²SCAN, to forces of 0.04 eV/Å, and starts at rest, with no thermal or zero-point motion. The Ar arrives as a neutral atom with 25 eV far from the surface, and stands for an ion that has been neutralised on its way in. The atoms at the slab's back are on weak springs, with friction and a mass of at least 16 daltons, so that they take up the shock as a deep solid would. Atoms over 4.6 Å to the side of the first contact have a weaker friction, which takes up what would have spread sideways, unless the projectile has touched them or they're off their sites. Spin-polarised states are tried as atoms come loose. They're also tried every 70 steps while a bond is broken. From 104 fs on, up to 32 more trials come every four steps while a recoil of B, C, N, O, S, Se, Mo or W that has been torn from its bonds has no moment, or has come back with a high spin (when a lower one is tried), and up to 20 of them every ten steps while a bond is broken and there's no spin. A torn recoil counts as loose. If a trial's state is lower, and the atom or group that gains the moment is loose, that gets the difference back as motion, having been pulled back by too high a state. Otherwise the difference is lost. Whatever comes clear of the slab is taken out of the cell, and its energy is corrected for the rest of its way by calculating it and the slab apart. The run ends 60 fs after the last atom had 1 eV or was on its way out, or at a limit of time or steps. It goes on for up to 510 fs after the hardest collision while a halogen, or a projectile heavier than He, is driven in and most of the energy is potential, since it may then rebound. If a bond has changed, an atom other than H is over 2 Å from its place, or the slab has gained or lost an atom, it's then relaxed with its back held, which is a sudden quench.", "surface": "The slab was cut from the bulk crystal, with 3 trilayers, of which the lowest is held. Some of the top layer's O were each exchanged for two F, at places that were sought with the learned potential PET-MAD and ranked in r²SCAN+rVV10. That layer is an oxyfluoride, with about a quarter of the F below the surface. Its back has the same ending, which is held too. The modified layer is the lowest of 9,015 structures that a search on learned potentials tried, of which r²SCAN+rVV10 in our DFT code relaxed and ranked the best. It needn't be the form that a plasma leaves. The cell is Hf₃₆O₄₅F₅₄, over 131 Å², and 13.4 Å thick. Here only 45 atoms count as its back, and the rest are free. Before the impact, as judged by distance, 54 of the cell's 54 F atoms are already bonded to the host.", "known_errors": "This is one trajectory, and no yield or mean. The first collision changes smoothly with the aim and the energy, but what leaves and what damage stays can change wholly with a shift of a few tenths of an Å, as a real surface's vibrations would bring. The surface is undamaged, where one under a plasma is soon disordered. The electrons stay in their ground state, so an ion's neutralisation energy and any heating of the electrons are left out. Along the part of its path that lies no more than 1 Å outside the slab, Lindhard and Scharff's formula puts the projectile's loss to them at 1.0 eV (4% of its energy), which is only a rough guide for so slow an atom, and ignores the slab's gap, which should lessen it. The usual cells' sizes and frictions were tested with the learned potential NEP89 and a ZBL repulsion, on 780 impacts of Ar at 25 to 75 eV on 13 surfaces, against cells of about 800 to 1,500 atoms, which for the amorphous ones were wider but no deeper. The projectile's fate was the same in 97%, and the energy that it kept differed by a mean 0.4% of the impact's. Where either cell lost an atom off its top, both lost as many in about 70%. The counts of broken bonds differed by 28% of their mean. This sort of impact hasn't been checked against measurements.", "doubts": ["Some of these results are doubtful; see the notes after them."], "depths": "Depths count down from the host's top, which is the highest atom of its own elements in the slab at rest, outside any loose molecule, and are negative above that. Bonds are judged by distance.", "first_atoms_near_the_line_of_flight_in_r²SCAN": [{"atom": "F", "depth_Å": -1.54, "off_the_line_by_Å": 1.13, "bonded_to": "1 Hf", "its_shortest_bond_Å": 1.87, "Bader_charge_e": -0.63}, {"atom": "F", "depth_Å": -0.77, "off_the_line_by_Å": 1.62, "bonded_to": "1 Hf", "its_shortest_bond_Å": 1.88, "Bader_charge_e": -0.64}, {"atom": "Hf", "depth_Å": 0.0, "off_the_line_by_Å": 0.1, "bonded_to": "7 F", "its_shortest_bond_Å": 1.87, "Bader_charge_e": 2.78}, {"atom": "F", "depth_Å": 1.02, "off_the_line_by_Å": 1.97, "bonded_to": "2 Hf", "its_shortest_bond_Å": 2.06, "Bader_charge_e": -0.72}], "outcome_in_r²SCAN": "The Ar is reflected, and keeps 6.95 eV (27.8% of its energy). Nothing else leaves within 700 fs. Once relaxed, atoms of the slab that have moved by over 1 Å: 3 F (the deepest began level with the host's top), of which 1 took a like atom's place (1 with no change of bonds, as when a group turns). The furthest move is 7.81 Å. Bonds between its remaining atoms that are broken: 2 Hf–F. New ones: 1 Hf–F (1.89 Å). That is only a rearrangement, within 0.2 eV of the untouched slab's energy.", "the_trajectory_in_r²SCAN": {"fs": 700, "steps": 282, "the_projectile's_greatest_depth_Å": -1.63, "its_closest_approaches_Å": {"F": 1.73, "Hf": 1.79}, "falls_to_a_lower_electronic_state": ["0.15 eV at 86 fs, of which 0.15 went back into motion"], "what_came_clear": [{"what": "Ar", "through": "the top", "clear_after_fs": 91, "kinetic_energy_far_away_eV": 6.95, "degrees_from_the_normal": 52, "turned_by_degrees": 128, "cost_of_the_rest_of_its_way_when_taken_out_eV": 0.02}], "greatest_kinetic_energy_of_one_of_the_slab's_atoms_eV": {"O": {"in_the_trajectory": 0.34, "from_a_head-on_collision_of_two_free_atoms": 20.42}, "Hf": {"in_the_trajectory": 3.8, "from_a_head-on_collision_of_two_free_atoms": 14.94}, "F": {"in_the_trajectory": 7.71, "from_a_head-on_collision_of_two_free_atoms": 21.84}}, "where_the_energy_is_at_the_end_eV": {"the_motion_of_all_that_left": 6.95, "the_motion_of_all_that_stayed": 5.3, "potential_energy": 6.78, "taken_up_by_friction": 7.35, "lost_in_changes_of_electronic_state": 0.0, "lost_by_the_total's_error": -1.38}, "some_steps": {"columns": ["fs", "the projectile's depth, Å", "its kinetic energy, eV", "its nearest atom, Å", "the slab's kinetic energy, eV", "the potential energy, eV"], "rows": [[1.2, -4.56, 25.02, "F 3.23", 0.0, -0.02], [7.1, -3.91, 24.89, "F 2.63", 0.0, 0.11], [13.0, -3.27, 23.61, "F 2.09", 0.05, 1.33], [19.1, -2.65, 18.45, "F 1.75", 1.39, 5.17], [27.2, -1.99, 11.06, "F 1.99", 7.78, 6.12], [34.6, -1.66, 3.5, "Hf 1.79", 9.35, 12.2], [40.8, -1.67, 5.02, "Hf 1.99", 10.45, 9.55], [52.7, -2.03, 6.96, "F 2.45", 8.53, 9.57], [63.9, -2.43, 6.99, "F 2.86", 6.41, 11.72], [75.1, -2.83, 6.98, "F 3.38", 6.7, 11.44], [86.2, -3.23, 6.96, "F 3.73", 6.62, 11.55], [127.5, null, null, null, 4.69, 13.44], [662.6, null, null, null, 5.83, 6.72]]}}, "the_hardest_collision": {"about": "The step with the greatest force on the projectile, before anything had left. Its potential energy counts from the slab at rest and the projectile far away, and is a single point in each method on r²SCAN's structures.", "fs": 34.6, "depth_Å": -1.66, "nearest_atom": "Hf", "distance_Å": 1.79, "r²SCAN_force_eV_per_Å": 33.6, "the_projectile's_kinetic_energy_eV": 3.5, "potential_energy_eV": {"r²SCAN": 12.2, "r²SCAN+rVV10": 12.06, "PBEsol": 11.6, "RPBE": 12.74}, "the_methods'_spread": "1.14 eV, which is 5% of the impact's energy"}, "afterwards": {"about": "The slab was relaxed in r²SCAN to forces of 0.04 eV/Å, which can leave a few tenths of an eV of strain. The lasting energy is that of this slab, and of each atom or group that was taken out, relaxed and at rest, over the untouched slab's and the free projectile's. The other methods' are single points on r²SCAN's structures.", "lasting_energy_eV (negative is downhill)": {"r²SCAN": 0.12, "r²SCAN+rVV10": 0.13, "PBEsol": 0.11, "RPBE": -0.07}, "methods_on_its_sign": "too near zero to tell", "starting_places_with_no_like_atom_within_1_Å": "2 F", "the_furthest_moves_of_over_1_Å": ["F from -1.06 0.40 1.54 to -6.29 6.16 0.78", "F from 1.46 0.70 0.77 to -0.23 0.78 1.53", "F from 1.06 -1.77 -0.04 to 1.69 -0.75 -0.21"]}, "starting_structure": {"about": "36 atoms at and beneath the first contact, relaxed in r²SCAN. All places are in Cartesian Å, with x and y from the aim, and z from the host's top. The line of flight crosses x = y = 0 at z = 0.00.", "cell": [[11.87, 0.0, 0.0], [-4.945, 11.033, 0.0], [0.0, 0.0, 27.4]], "r²SCAN_gap_on_these_k-points_eV": 4.91, "atoms": ["F -1.06 0.40 1.54", "F 0.48 -4.41 1.01", "F 1.46 0.70 0.77", "F -1.26 -1.92 0.18", "Hf -0.09 -0.03 0.00", "F 1.06 -1.77 -0.04", "Hf -0.10 -3.46 -0.49", "F 3.22 -3.37 -0.92", "F -1.91 0.52 -1.02", "F 3.92 3.89 -1.02", "F -1.95 -3.83 -1.41", "F 0.00 -5.45 -1.46", "F -5.41 -2.33 -1.56", "F 0.53 1.30 -1.57", "F -4.36 0.00 -1.96", "F -0.47 -1.01 -2.12", "F 1.01 3.90 -2.15", "O 0.90 -3.30 -2.20", "F 2.85 1.90 -2.59", "F -3.24 2.02 -2.73", "Hf 3.24 -3.52 -2.81", "Hf 3.96 3.55 -2.89", "F 2.50 -1.55 -2.91", "Hf -2.39 0.05 -2.97", "O -3.13 -1.89 -2.99", "Hf -2.91 -3.81 -3.30", "Hf 0.90 2.21 -3.42", "F -1.02 1.54 -3.52", "Hf 0.65 -1.67 -3.77", "F -0.90 -3.37 -3.83", "O 1.29 0.29 -4.12", "F -0.25 3.96 -4.13", "O -3.96 0.21 -4.34", "O 1.65 -3.57 -4.38", "O -1.21 -0.84 -4.52", "O 0.63 2.16 -5.65"]}, "notes_on_the_results": {"doubts": ["The total energy rose by up to 1.38 eV (6% of the impact's energy).", "The run reached its limit of time at 700 fs, so more might yet have happened."]}, "run_times": ["r²SCAN relaxation in VASP (135 atoms): 4,272 s on 32 vCPUs (AMD EPYC).", "single points of a free atom or molecule in VASP, in several spin states (r²SCAN) (1 atoms): 32 s on 16 vCPUs (AMD EPYC).", "a leg of a r²SCAN trajectory in VASP, 12 runs (136 atoms): 5,555 to 19,425 s each on 32 vCPUs (AMD EPYC, Intel Xeon).", "single points in VASP (r²SCAN, r²SCAN+rVV10, PBEsol, RPBE), 3 runs (135 to 136 atoms): 419 to 1,076 s each on 32 vCPUs (AMD EPYC, Intel Xeon).", "single points of a free atom or molecule in VASP, in several spin states (r²SCAN, r²SCAN+rVV10, PBEsol, RPBE) (1 atoms): 54 s on 16 vCPUs (AMD EPYC).", "r²SCAN relaxation in VASP, after an impact, 2 runs (135 atoms): 2,988 to 6,133 s each on 32 vCPUs (AMD EPYC).", "r²SCAN single point in VASP, with Bader's charges by critic2 (135 atoms): 321 s on 32 vCPUs (Intel Xeon)."]}